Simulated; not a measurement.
{"formula": "HfMnFe4", "space_group": "F-43m", "property": "magnetocrystalline anisotropy and orbital moments", "method": {"name": "r²SCAN with spin–orbit coupling, by second variation with a local stand-in for r²SCAN's exchange–correlation kernel in the spins' response", "program": "dft", "known_error": "We haven't tested its orbital moments against measurements."}, "notes": ["Orbital moments are means over a site's atoms, within atomic spheres, in second variation, and positive where parallel to the atom's spin.", "The finest k-mesh has 512 points, with 56 empty bands and a smearing of 0.1 eV.", "The remaining notes are on the crystal's structure and ground state.", "r²SCAN puts the magnetic metals Cr, Fe and Co too low in energy beside many of their compounds, so one that has been made can seem unstable, most of all where that element is among its competing phases.", "r²SCAN can give a metal moments that are too large, or that the real one lacks, and can choose the wrong order."], "values": {"anisotropy_constant_MJ_per_m3": null, "spin_magnetisation_T": 1.67, "orbital_moments_μB": {"spins along a": {"Hf": -0.034, "Mn": -0.007, "Fe": 0.036}}}, "structure": {"cell": {"a": 6.848}, "sites": [["Hf", "4a", 0, 0, 0], ["Mn", "4c", 0.25, 0.25, 0.25], ["Fe", "16e", 0.6243, 0.6243, 0.6243]], "relaxed_in": "r²SCAN", "starting_structure": "a calculated one from the Alexandria database"}, "ground_state": {"method": "r²SCAN", "program": "dft", "energy_above_hull_meV_per_atom": 9, "magnetic_order": "ferrimagnetic"}, "notes_on_the_results": {"notes": ["Spin–orbit coupling is added to the collinear state by second variation. In r²SCAN the spin moments within atomic spheres are Hf −0.56, Mn 3.62, Fe 2.36 μB.", "The crystal and its order are cubic, so to second order in the coupling no direction is favoured. The fourth-order constant that is left isn't calculated. In a metal it is usually some hundredths of a MJ/m³, but can be much more where an atom has a large orbital moment."]}, "run_times": {"this_property": ["r²SCAN single point with force-theorem magnetic anisotropy (6 atoms, 8×8×8 k-mesh, spin-polarised): 53 s on 4 vCPUs (AMD EPYC)."]}}